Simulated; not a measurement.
{"formula": "La2Mg4RhAu", "space_group": "Amm2", "property": "Mössbauer parameters", "of": {"nucleus": "197Au"}, "method": {"name": "r²SCAN", "program": "dft", "known_error": "Those of linear gold(I) were 11 to 38% too small, and those of square-planar gold(III) up to 1.9 mm/s off, most of all where the measured one is near zero."}, "notes": ["Spin–orbit coupling is left out, which can move the gradients at and beside Au. In our tests it moved some heavy elements' by next to nothing, and Bi's in Bi₂Se₃ by over half.", "The line was fitted to shifts from −1.47 to +2.45 mm/s, so one outside that range may be further off."], "values": {"sites": {"Au": {"isomer_shift_mm_per_s": null, "quadrupole_splitting_mm_per_s": 3.08, "Vzz_1e21_V_per_m2": 28.7, "asymmetry": 0.23, "Vzz_axis": "along c (towards a neighbouring La)"}}}, "structure": {"cell": {"a": 8.186, "b": 4.494, "c": 10.426}, "sites": [["La", "2a", 0, 0, 0], ["La", "2b", 0.5, 0, 0.1088], ["Mg", "4c", 0.1897, 0, 0.7059], ["Mg", "4c", 0.2965, 0, 0.3923], ["Rh", "2a", 0, 0, 0.2506], ["Au", "2b", 0.5, 0, 0.8211]], "relaxed_in": "r²SCAN", "starting_structure": "a calculated one from the Open Quantum Materials Database"}, "ground_state": {"method": "r²SCAN", "program": "dft", "energy_above_hull_meV_per_atom": 0, "magnetic_order": "none"}, "notes_on_the_results": {"notes": ["The parameters are for atoms at rest. Velocities are for the γ ray of 77.3 keV. The splitting has the sign of eQVzz, for the ground level's tabulated quadrupole moment Q of +547 mb (Stone, IAEA, INDC(NDS)-0833, 2021).", "At Au the isomer shift comes out as +6.58 mm/s.", "By Löwdin's projections in the DFT code, Au's d orbitals hold 9.69 electrons, and dxy + dx²−y² − (dxz + dyz)/2 − dz² is +0.05, with z along the axis of Vzz. These counts move charge from anions to cations, so they compare only between sites with like neighbours, and to about 0.03 electron. A positive imbalance makes Vzz more positive, but uneven p orbitals, which aren't counted, often outweigh it.", "The isomer shift is against a source in Pt, from the density at the nucleus by a straight line that is fitted to the measured shifts of 12 sites. It misses those by nearly a fifth of their range, so the shift isn't given as a value."]}, "run_times": {"this_property": ["r²SCAN single point with electric field gradients (8 atoms, 2,000 k-points): 5.5 min on 4 vCPUs (Intel Xeon).", "r²SCAN single point with electric field gradients on a coarser k-mesh as a check (8 atoms, 1,024 k-points): 1.7 min on 4 vCPUs (Intel Xeon).", "r²SCAN single point (8 atoms, 480 k-points): 41 s on 4 vCPUs (AMD EPYC).", "Together these used 31 vCPU-minutes."]}}